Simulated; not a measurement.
{"material": "Im-3m Fe(110) on I4₁md NbP(001)", "family": "joints between two conductors", "design": {"substrate": "NbP", "film": "Fe", "fit": 1}, "method": "One abrupt interface between two stoichiometric slabs in vacuum, at 0 K, with the film strained to the substrate. Indices are on the axes of each space group's standard setting. Each crystal was relaxed beforehand in r²SCAN+rVV10 in VASP. The learned potential PET-MAD ranked its faces and endings, and with D3 chose the arrangement, and but for magnetic metals and some other magnets set the film's thinning and inner displacements and each slab's far face, which DFT holds as they are. On earlier builds of our DFT code (PAW, 480 eV, dipole correction), r²SCAN+rVV10 first relaxed up to 6 Å on each side of the interface, and the same atoms of each slab alone, for up to three pairs of endings. The reported pair is the one that then had the highest work of separation less the cost of its two cuts, which is the potential's less what the bare slabs gain in DFT. The (001) of NbP is cut with its metal outermost. Wherever its bare slab's outer plane isn't yet wholly of P, the method starts that slab again with its outer bilayer slid and turned over, so that each Nb lies over an atom of P in the next bilayer, and each P over one of Nb. The film is then joined to the substrate again. PET-MAD, with D3, tries 48 placings of the two relaxed slabs as rigid bodies, and r²SCAN+rVV10 relaxes the best. That cell ends 1.12 J/m² below the first, so it's reported, and its positions from the learned potential are that placing's. In the reported joined cell, NbP's outer plane is wholly of P. The other bare slab is the search's own, and may not be its lowest.", "check_against_measurements": {"summary": "The works were compared with published values for 30 pairs. The 6 pairs of solid elements, whose values rest on estimated surface energies, were 0.27 J/m² off (root mean square), but the 24 of a metal on a carbide, nitride or boride, mostly measured as liquid drops and then raised by 28% (the median by which the solid metals' calculated surface energies exceed their liquids' measured surface tensions), were 1.3 J/m² too high on average, and their differences hardly beat predicting none (1.15 against 1.26 J/m²). The work functions of 41 faces, nearly all of elements, were 0.31 eV off, and 0.11 eV too low on average. Works between other compounds, and the distance, are unchecked. About a fifth of the library was added after this comparison: most of its magnets, ordered alloys and semimetals, every crystal of over 24 atoms, and those with Pr, Nd or a noble gas.", "properties": {"work of separation": {"bar": "missed, with an error in a change of 1.18 J/m², against a bar of 0.45 and 1.44 for predicting no change", "least_change_taken_as_resolved": "1.45 J/m²"}, "contact potential": {"bar": "missed, with an error in a change of 0.41 eV, against a bar of 0.30 and 0.82 for predicting no change", "least_change_taken_as_resolved": "0.45 eV"}}}, "warnings": ["Nothing tests how far the two crystals would react in time, or whether this interface could be grown. Other faces, endings or oxygen contents can give very different values."], "caution": "Some of these results are doubtful; see the notes after them.", "substrate": {"formula": "NbP", "space_group": "I4_1md", "lattice_lengths_A": [3.334, 3.334, 11.399], "face": "(001)", "cells_in_the_ending": 1, "outer_planes_before_relaxing": "Nb, P at 0.9 Å, Nb at 2.8 Å", "on_the_relaxed_bare_face": "each element's outermost atom lies at a depth of 0.0 Å for P and 0.9 Å for Nb", "bare_work_function_eV": 4.58}, "film": {"formula": "Fe", "space_group": "Im-3m", "lattice_lengths_A": [2.855, 2.855, 2.855], "face": "(110)", "cells_in_the_ending": 1, "outer_planes_before_relaxing": "Fe, Fe at 2.0 Å", "note": "The lattice lengths are the unstrained crystal's, and the bare levels the strained film's.", "bare_work_function_eV": 5.1}, "fit": "6 cells of Fe(110) on 3 of NbP(001), with [1-1-1] along [1-10], in 33.4 Å² and 66 atoms; the film is strained by +1.1% and −4.6% in the plane and +1.9% along its normal", "values": {"work_of_separation_J_per_m2": 4.13, "shortest_distance_across_A": 2.24, "contact_potential_eV": 0.52}, "standard_errors": {}, "definitions": {"work_of_separation_J_per_m2": "The energy to part the interface into two relaxed slabs, with the film still strained.", "shortest_distance_across_A": "The shortest distance between an atom of the substrate and one of the film.", "contact_potential_eV": "The film's work function less the substrate's, on the bare faces that join."}, "search": ["the learned potential PET-MAD, with D3's dispersion, relaxed 32 placings, and has a work of separation of 5.35 J/m² for the first joined cell, against its own bare slabs", "NbP ends, before relaxing and in one cell of its face, in Nb, P at 0.9 Å, Nb at 2.8 Å", "the potential has no spin, and was given Cr in place of Fe", "in the search, ferromagnetic Fe kept its bulk's structure throughout"], "other_endings": [], "bonding": "shortest distance across 2.24 Å (Fe–P, the film's atom first); contacts within 1.17 times their covalent radii and 0.7 Å of both atoms' shortest: Fe–P 36.0 per nm² at 2.24–2.76 Å, Fe–Nb 18.0 per nm² at 2.92–3.01 Å", "structure": {"cell_A": [[3.334, 3.334, 0.0], [-6.669, 3.334, 0.0], [0.0, 0.0, 38.4]], "symbols": "P Nb P Nb P Nb P Nb P Nb P Nb P Nb P Nb P Nb P Nb P Nb P Nb P Nb P Nb P Nb Fe Fe Fe Fe Fe Fe Fe Fe Fe Fe Fe Fe Fe Fe Fe Fe Fe Fe Fe Fe Fe Fe Fe Fe Fe Fe Fe Fe Fe Fe Fe Fe Fe Fe Fe Fe", "substrate_atoms": 30, "positions_from_the_learned_potential_A": [[-1.67, 4.99, 7.12], [-3.33, 3.33, 8.0], [-3.33, 4.99, 9.93], [-5.0, 3.33, 10.9], [-3.33, 3.33, 12.79], [-1.67, 5.0, 13.73], [-1.67, 3.33, 15.62], [0.0, 5.0, 16.51], [0.0, 1.67, 19.21], [1.67, 3.33, 18.35], [-5.0, 4.99, 7.12], [-3.33, 6.66, 8.0], [0.0, 1.66, 9.93], [1.67, 3.33, 10.9], [0.0, 0.0, 12.79], [1.67, 1.67, 13.73], [-5.0, 3.33, 15.62], [-3.33, 5.0, 16.51], [0.0, 5.0, 19.21], [-5.0, 3.33, 18.35], [-1.67, 1.66, 7.12], [0.0, 3.33, 8.0], [0.0, 4.99, 9.93], [-1.67, 3.33, 10.9], [-0.0, 3.33, 12.79], [-1.67, 1.67, 13.73], [1.67, 3.33, 15.62], [0.0, 1.67, 16.5], [-3.33, 5.0, 19.21], [-1.67, 3.33, 18.35], [-3.06, 1.95, 31.28], [-3.33, 3.34, 29.23], [-3.06, 1.95, 27.17], [-3.33, 3.34, 25.12], [-3.06, 1.95, 23.08], [-3.33, 3.34, 21.05], [-1.39, 3.61, 31.28], [-1.67, 5.0, 29.23], [-1.39, 3.61, 27.17], [-1.67, 5.0, 25.12], [-1.39, 3.61, 23.08], [-1.67, 5.0, 21.05], [0.83, 2.5, 31.28], [0.56, 3.89, 29.23], [0.83, 2.5, 27.17], [0.56, 3.89, 25.12], [0.83, 2.5, 23.08], [0.56, 3.89, 21.05], [-3.61, 4.72, 31.28], [2.78, 2.78, 29.23], [-3.61, 4.72, 27.17], [2.78, 2.78, 25.12], [-3.61, 4.72, 23.08], [2.78, 2.78, 21.05], [-0.83, 0.83, 31.28], [-1.11, 2.22, 29.23], [-0.83, 0.83, 27.17], [-1.11, 2.22, 25.12], [-0.83, 0.83, 23.08], [-1.11, 2.22, 21.05], [-5.28, 3.06, 31.28], [1.11, 1.11, 29.23], [-5.28, 3.06, 27.17], [1.11, 1.11, 25.12], [-5.28, 3.06, 23.08], [1.11, 1.11, 21.05]], "relaxed_positions_A": [[-1.67, 4.99, 7.12], [-3.33, 3.33, 8.0], [-3.33, 4.99, 9.93], [-5.0, 3.33, 10.9], [-3.33, 3.33, 12.79], [-1.67, 5.0, 13.73], [-1.66, 3.34, 15.64], [0.01, 5.01, 16.52], [0.0, 1.67, 19.18], [1.67, 3.33, 18.37], [-5.0, 4.99, 7.12], [-3.33, 6.66, 8.0], [0.0, 1.66, 9.93], [1.67, 3.33, 10.9], [0.0, 0.0, 12.79], [1.67, 1.67, 13.73], [-5.0, 3.33, 15.64], [-3.34, 4.99, 16.52], [0.05, 5.05, 19.25], [-5.03, 3.3, 18.4], [-1.67, 1.66, 7.12], [0.0, 3.33, 8.0], [0.0, 4.99, 9.93], [-1.67, 3.33, 10.9], [0.0, 3.33, 12.79], [-1.67, 1.67, 13.73], [1.67, 3.33, 15.63], [0.0, 1.67, 16.5], [-3.38, 4.95, 19.25], [-1.64, 3.36, 18.4], [-3.05, 1.94, 31.19], [-3.33, 3.33, 29.13], [-3.05, 1.94, 27.07], [-3.33, 3.33, 25.03], [-3.07, 1.93, 23.0], [-3.33, 3.33, 20.93], [-1.39, 3.61, 31.19], [-1.66, 5.0, 29.13], [-1.39, 3.61, 27.07], [-1.67, 5.0, 25.03], [-1.41, 3.6, 23.0], [-1.67, 5.0, 20.92], [0.84, 2.5, 31.19], [0.56, 3.89, 29.13], [0.84, 2.5, 27.07], [0.55, 3.89, 25.05], [0.83, 2.5, 23.04], [0.43, 3.7, 21.0], [-3.61, 4.72, 31.19], [2.78, 2.78, 29.13], [-3.61, 4.72, 27.07], [2.79, 2.78, 25.05], [-3.59, 4.74, 23.0], [2.9, 2.96, 21.0], [-0.83, 0.83, 31.19], [-1.11, 2.22, 29.13], [-0.83, 0.83, 27.07], [-1.12, 2.22, 25.05], [-0.83, 0.84, 23.04], [-1.27, 2.07, 20.99], [-5.28, 3.06, 31.19], [1.11, 1.11, 29.13], [-5.28, 3.06, 27.07], [1.12, 1.11, 25.05], [-5.26, 3.07, 23.0], [1.28, 1.26, 20.99]], "largest_force_eV_per_A": 0.022}, "notes_on_the_results": {"warnings": ["The joined cell has rearranged, moving an atom of Nb in NbP by 2.0 Å, and another search could end elsewhere.", "Alone, the slab of NbP has rearranged, moving an atom of Nb by 2.0 Å, much as in the joined cell. Its bare levels are that slab's, and the work is measured against it.", "The new slab is one more start, and not a search of the face's reconstructions, and the second joined cell is one more placing. A lower joined cell would have a higher work, and could have another line-up and dipole. The comparison with measurements had each search's own bare slabs and joined cell, so it doesn't test a work that is found this way."]}, "run_times": ["structure search with the learned potential PET-MAD and D3 (66 atoms): 74 s on 16 vCPUs (AMD EPYC).", "r²SCAN+rVV10 relaxation of a slab in our DFT code, 3 runs (30 to 66 atoms): 32 to 327 s each on 16 vCPUs (AMD EPYC).", "r²SCAN+rVV10 single point of a slab in our DFT code, 3 runs (30 to 66 atoms): 32 to 511 s each on 16 vCPUs (AMD EPYC, Intel Xeon).", "r²SCAN+rVV10 single point of a slab, with spin, in our DFT code, 3 runs (36 to 66 atoms): 81 to 605 s each on 16 vCPUs (AMD EPYC, Intel Xeon).", "r²SCAN+rVV10 single point of a slab in our DFT code, 2 runs (30 atoms): 58 to 76 s each on 8 vCPUs (AMD EPYC).", "r²SCAN+rVV10 relaxation of a slab in our DFT code (30 atoms): 54 s on 8 vCPUs (AMD EPYC).", "search of a film's placings with the learned potential PET-MAD and D3 (66 atoms): 37 s on 16 vCPUs (Intel Xeon).", "r²SCAN+rVV10 relaxation of a slab in our DFT code (66 atoms): 394 s on 16 vCPUs (AMD EPYC)."]}